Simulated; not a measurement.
{"step": "MoO2NCl* + H* → MoO2N* + HCl*", "face": "β-Mo₂N(001)", "about": "Part of a network of reactions for the thermal atomic layer deposition of Mo2N on itself. The slab was cut from the crystal at rev-vdW-DF2's lattice (a = 4.244, c = 7.987 Å), and is 10.3 Å thick, with its lowest 67% of atoms held and Mo and N outermost. In rev-vdW-DF2 it had the lowest surface energy of 12 endings with the film's own formula, of 8 low-index faces that aren't polar, each in its smallest cell. In rev-vdW-DF2's tests of this slab with Cl, CO and an adatom, a finer k-mesh than the energies' moved an energy of adsorption by up to 0.03 eV (1.3%), a wider cell (where the site was the same) by 0.01 eV (0.4%), and more held layers by 0.01 eV (0.6%), where the percentages are of those energies' mean size. In rev-vdW-DF2 3.5% of the bulk crystal's phonon modes are imaginary, down to 125i cm⁻¹, so it may distort, though this slab didn't. By that functional's static energies this ending would take up more N wherever the film is stable, so a lone fragment here binds to a face that would probably be partly covered. Vibrations are taken on a rigid slab, so by the reduced mass the stretch of a bond to one of its N, other than H's, can be a quarter or more too low. The film is taken to be this form of the crystal, though it may grow in another, or be amorphous.", "method": "Plane-wave PAW DFT in our DFT code. rev-vdW-DF2 made the structures and vibrations, from starts that learned potentials proposed, and r²SCAN+rVV10, optB88-vdW and RPBE are single points on those structures. optB88-vdW is close kin to rev-vdW-DF2, so their agreement shows little, and RPBE has no dispersion, so it binds large fragments too weakly. A star marks what is adsorbed. Each fragment is alone in its cell on a clean face, where a film that grows is crowded and rough. Energies are electronic, with no zero-point energy unless they say so. The slab is Mo72N36, with its lowest 72 atoms held, in a cell of 1.08 nm² by 25 Å, with a dipole correction. Its k-mesh is 2×2 shifted for structures and 3×3 shifted for energies, which are extrapolated from a Gaussian smearing of 0.2 eV. Each energy had a search for lower electronic states. rev-vdW-DF2's also tested for a magnet, and the other methods have spin only where it found one. Wavenumbers are with the slab held still, so by the reduced mass the stretch of a bond to one of its atoms is too low, by up to about half where that atom is much the lighter. Reactants and products are each at their lowest found, and apart, from runs that aren't among those timed here. Atoms count as bonded within 1.22 times the sum of their covalent radii plus 0.1 Å, and hollows of different stacking aren't told apart.", "search": "The learned potential PET-MAD began 36 scans and 80 guesses with the bonds half made, and refined the lowest. Another learned potential climbed from 32 copies of the lowest tops. A second search began from a low pose of MoO2NCl* that DFT had relaxed. DFT tried 1 of the lowest paths, and a lower one may exist. Moves between sites and conformers are taken to be faster than the step. One calculator jumped between all these structures, which is the likely cause of any warning on its trajectory's energy.", "known_errors": ["Against 15 barriers of small molecules on Ru, Rh, Ir and NiAl, derived from measurements (three are those of functionals that match molecular beams, one of them RPBE), the mean absolute error was 0.41 eV (46% of the mean size) in rev-vdW-DF2, 0.50 (55%) in r²SCAN+rVV10, 0.35 (39%) in optB88-vdW and 0.16 (18%) in RPBE. On average rev-vdW-DF2 put the 7 from the gas 0.56 eV (77%) too low, the 5 splittings on the surface 0.29 eV (31%) too low and the 3 recombinations 0.28 eV (22%) too high. In rev-vdW-DF2, 29 differences between them of over 0.2 eV (0.87 on average) were 58% off, and 86% had the right sign. So rev-vdW-DF2 missed our pass mark (0.2 eV and 25%, with differences under 50% off and 85% right in sign). RPBE met it. Trends between faces are barely tested. No measured case had a halogen, a precursor or a large ligand, or was on Mo or a silicide.", "In all 26 whole reactions that were checked against tabulated enthalpies (of metal halides, carbonyls and RuO₄), all four methods put the way from the gaseous precursor to the film too far uphill, by a mean 1.6 to 1.9 eV a molecule (47% to 57% of the mean size). Their spread doesn't show this error, and how it's shared among the steps is unknown.", "A random 162 steps were searched again on PET-MAD alone, about three times as hard and from another seed. In rev-vdW-DF2 its top was over 0.1 eV lower (about 14% of a typical barrier) in 24, and that much higher in 11. Only 10 of the lower ones were converged saddles that lead to the products, and those were at most 0.5 eV lower.", "As a test of the program alone, VASP made r²SCAN+rVV10 single points on the same structures for 1099 steps of smaller fragments without spin. Its barriers differed from our DFT code's by a mean 0.004 eV (0.6% of their mean size), and by at most 0.03."], "outcome": "On the lowest proposed path DFT couldn't converge this step's saddle, so the barrier is only an estimate, which may be too high or too low. The top is no stationary point: DFT relaxed it with its reacting coordinates held where PET-MAD's path was highest, and with springs on any other bond within the adsorbate that was about to part. ", "reaction_energy_eV": {"rev-vdW-DF2": 1.79, "r²SCAN+rVV10": 1.96, "optB88-vdW": 1.77, "RPBE": 1.67, "range": "0.29 eV, 16% of their mean size (0.19 eV without RPBE)", "signs": "agree"}, "in_rev-vdW-DF2": {"apart": {"MoO2NCl*": "Mo to 4 Mo; Cl to 1 Mo; N to 1 Mo; O to 1 Mo (×2)", "H*": "H to 4 Mo", "MoO2N*": "Mo to 4 Mo; N to 2 Mo; O to 1 Mo (×2)", "HCl*": "Cl to 1 Mo"}, "at_the_top": {"bonds_to_the_slab_Å": {"Mo1–Mo(s)": [2.62, 2.66, 3.15, 3.22], "Cl2–Mo(s)": [2.96], "N3–Mo(s)": [2.09, 2.14], "O4–Mo(s)": [2.02], "O5–Mo(s)": [2.02]}, "own_bonds_Å": {"Mo1–N3": 1.83, "Mo1–O4": 1.86, "Mo1–O5": 1.87, "Cl2–H6": 1.28}, "bader_charge_e": -1.6, "bader_charges_e": {"Mo1": 1.62, "Cl2": -0.26, "N3": -1.22, "O4": -1.0, "O5": -1.02, "H6": 0.28}, "work_function_eV": {"clean": 4.15, "with_it": 4.19}, "d_band_centre_of_the_bonded_atoms_when_clean_eV": -0.29, "largest_move_of_a_slab_atom_Å": 0.21, "wavenumbers_cm-1": "335i 105i 41 52 115 126 144 166 210 263 339 381 395 429 669 679 772 2943"}}, "notes": ["In RPBE the top lies below the reactants or the products, so the barrier is only the rise to the higher of those."], "doubts": ["Some of these results are doubtful; see the notes after them."], "notes_on_the_results": {"doubts": ["The top had the program's warning on its electronic state: density in vacuum."]}, "run_times": ["a search for a fragment's poses with the learned potential PET-MAD (113 atoms): 1,136 s on 16 vCPUs (Intel Xeon).", "a search for a step's saddles with the learned potential PET-MAD, 2 runs (114 atoms): 3,374 to 3,386 s each on 16 vCPUs (AMD EPYC, Intel Xeon).", "rev-vdW-DF2 search for a saddle and its ends in our DFT code, with the learned potential PET-MAD choosing the steps (114 atoms): 6,102 s on 16 vCPUs (AMD EPYC).", "rev-vdW-DF2 relaxation of a slab in our DFT code (108 atoms): 56 s on 16 vCPUs (AMD EPYC).", "rev-vdW-DF2 single point on a slab in our DFT code, with a search for lower electronic states, 3 runs (108 to 114 atoms): 35 to 949 s each on 16 vCPUs (AMD EPYC, Intel Xeon).", "r²SCAN+rVV10 single point on a slab in our DFT code, with a search for lower electronic states, 2 runs (108 to 114 atoms): 332 to 687 s each on 16 vCPUs (Intel Xeon).", "optB88-vdW single point on a slab in our DFT code, with a search for lower electronic states, 2 runs (108 to 114 atoms): 121 to 247 s each on 16 vCPUs (AMD EPYC, Intel Xeon).", "RPBE single point on a slab in our DFT code, with a search for lower electronic states, 2 runs (108 to 114 atoms): 114 to 180 s each on 16 vCPUs (Intel Xeon).", "searches for saddles and their ends with a learned potential, and not DFT (114 atoms): 22 s on one shared H100.", "rev-vdW-DF2 force constants of an adsorbate by finite differences in our DFT code (114 atoms): 733 s on 16 vCPUs (AMD EPYC)."]}